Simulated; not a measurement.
{"material": "amorphous Be₀.₆Tb₀.₄O₁.₂ on GaN", "family": "amorphous insulators on GaN and silicon carbide", "design": {"channel": "GaN", "host": "Be", "guest": "Tb", "share": 0.4, "nitrogen": 0}, "what": "one periodic stack of amorphous Be₀.₆Tb₀.₄O₁.₂ and GaN(0001), with two interfaces", "formula": "Be33Ga120Tb22H18N120O75", "method": "Quenched from the melt with the learned potential PET-MAD, and partly relaxed in r²SCAN (our DFT code) with the channel's inner planes held. The barriers use this stack's line-up, HSE06 edges for the channel, and dielectric-dependent PBE0 edges for the vibrating glass. The channel is two mirrored halves, whose backs are capped with hydrogen and face each other across a gap.", "check_against_measurements": {"summary": "Barriers for holes were compared with 18 photoemission values from three groups, mostly of simple oxides on GaN. A change of insulator within one group's values was 0.63 eV off, against 1.03 eV for predicting no change, but among the metal oxides alone it was hardly better than predicting no change. Barriers for electrons failed the same check (1.6 eV off, no better than no change), and oxynitrides, the interface's own dipole and the other properties are unchecked.", "properties": {"barrier for holes": {"bar": "missed, with an error in a change of 0.63 eV, where 0.5 was allowed and predicting no change gives 1.03", "least_change_taken_as_resolved": "0.65 eV"}}, "failed": {"barrier for electrons": "an error in a change of 1.63 eV, against a bar of 0.50 and 1.60 for predicting no change"}}, "known_limit": "Against 12 measured cases on GaN and SiC, ten of this method's conduction edges were within about 0.8 eV, as often high as low. MgO's was about 3 eV too low, and that of an oxide of Al and Ti 1.5 eV too high. So a change in the barrier for electrons between insulators was no better than predicting none. Where our DFT code holds a lanthanide's 4f shell in the core, it uses pslibrary's PAW files with an added f projector. That projector was set by agreement with VASP, so a repeat in VASP isn't wholly independent.", "caveats": ["The learned potential treated Tb as Y. DFT has Tb with its 4f shell in the core, so the edges leave out any 4f levels.", "By our own rule, a cell is partly crystallised if its cations' strongest Bragg peak is over half a perfect crystal's. Glassy ones have 0.15 to 0.4 of it, and some lie between.", "The hybrid's gaps of these glasses can miss those of real films by about 2 eV either way. Silica's is 9.9 eV against a measured 8.9 (Afanas'ev and Stesmans, 2000), and MgO's barriers on GaN are 2.3 eV for holes and 0.1 for electrons, against a measured 1.2 and 2.8 (Supardan and colleagues, 2019)."], "quench_ps": 13.8, "partly_crystallised": false, "strongest_bragg_peak_of_the_cations": 0.134, "barriers_ev": {"electrons": 1.949, "holes": 1.247}, "r2scan_gap_at_one_k_point_ev": 2.415, "largest_force_left_ev_angstrom": 0.115, "structure_from_learned_potential": {"lattice_angstrom": [[9.567, 5.524, 0.0], [-9.567, 5.524, 0.0], [0.0, 0.0, 45.111]], "sites_fractional": [["Ga", 0.0053, 0.5054, 0.6214], ["Ga", 0.1567, 0.8299, 0.6248], ["Ga", 0.9943, 0.9974, 0.6192], ["Ga", 0.1677, 0.3481, 0.6207], ["Ga", 0.3434, 0.6833, 0.626], ["Ga", 0.3356, 0.1662, 0.6195], ["Ga", 0.5013, 0.4971, 0.6246], ["Ga", 0.6737, 0.8429, 0.6237], ["Ga", 0.5008, 0.0096, 0.6223], ["Ga", 0.6743, 0.3377, 0.621], ["Ga", 0.8258, 0.667, 0.6231], ["Ga", 0.8357, 0.1689, 0.6179], ["N", 0.1736, 0.6738, 0.6093], ["N", 0.325, 0.9946, 0.6082], ["N", 0.1684, 0.1743, 0.6079], ["N", 0.34, 0.5122, 0.6104], ["N", 0.5075, 0.8436, 0.6091], ["N", 0.5028, 0.3331, 0.6075], ["N", 0.6619, 0.6695, 0.6089], ["N", 0.8337, 0.0012, 0.6055], ["N", 0.6674, 0.1697, 0.6063], ["N", 0.8381, 0.5079, 0.6081], ["N", 0.9946, 0.8301, 0.6079], ["N", 0.0014, 0.3399, 0.6062], ["Ga", 0.1688, 0.6684, 0.5654], ["Ga", 0.3317, 0.9982, 0.5646], ["Ga", 0.1669, 0.1679, 0.5644], ["Ga", 0.3354, 0.503, 0.5656], ["Ga", 0.5013, 0.8345, 0.5655], ["Ga", 0.5007, 0.3338, 0.5643], ["Ga", 0.666, 0.6673, 0.5653], ["Ga", 0.8326, 0.9991, 0.5632], ["Ga", 0.6658, 0.1666, 0.5637], ["Ga", 0.8342, 0.5015, 0.5646], ["Ga", 0.9996, 0.832, 0.5645], ["Ga", 0.0006, 0.3345, 0.5634], ["N", 0.0, 0.5, 0.5502], ["N", 0.1667, 0.8333, 0.5502], ["N", 0.0, 0.0, 0.5502], ["N", 0.1667, 0.3333, 0.5502], ["N", 0.3333, 0.6667, 0.5502], ["N", 0.3333, 0.1667, 0.5502], ["N", 0.5, 0.5, 0.5502], ["N", 0.6667, 0.8333, 0.5502], ["N", 0.5, 0.0, 0.5502], ["N", 0.6667, 0.3333, 0.5502], ["N", 0.8333, 0.6667, 0.5502], ["N", 0.8333, 0.1667, 0.5502], ["Ga", 0.0, 0.5, 0.5068], ["Ga", 0.1667, 0.8333, 0.5068], ["Ga", 0.0, 0.0, 0.5068], ["Ga", 0.1667, 0.3333, 0.5068], ["Ga", 0.3333, 0.6667, 0.5068], ["Ga", 0.3333, 0.1667, 0.5068], ["Ga", 0.5, 0.5, 0.5068], ["Ga", 0.6667, 0.8333, 0.5068], ["Ga", 0.5, 0.0, 0.5068], ["Ga", 0.6667, 0.3333, 0.5068], ["Ga", 0.8333, 0.6667, 0.5068], ["Ga", 0.8333, 0.1667, 0.5068], ["N", 0.1667, 0.6667, 0.4926], ["N", 0.3333, 1.0, 0.4926], ["N", 0.1667, 0.1667, 0.4926], ["N", 0.3333, 0.5, 0.4926], ["N", 0.5, 0.8333, 0.4926], ["N", 0.5, 0.3333, 0.4926], ["N", 0.6667, 0.6667, 0.4926], ["N", 0.8333, 1.0, 0.4926], ["N", 0.6667, 0.1667, 0.4926], ["N", 0.8333, 0.5, 0.4926], ["N", 0.0, 0.8333, 0.4926], ["N", 1.0, 0.3333, 0.4926], ["Ga", 0.1667, 0.6667, 0.4492], ["Ga", 0.3333, 1.0, 0.4492], ["Ga", 0.1667, 0.1667, 0.4492], ["Ga", 0.3333, 0.5, 0.4492], ["Ga", 0.5, 0.8333, 0.4492], ["Ga", 0.5, 0.3333, 0.4492], ["Ga", 0.6667, 0.6667, 0.4492], ["Ga", 0.8333, 1.0, 0.4492], ["Ga", 0.6667, 0.1667, 0.4492], ["Ga", 0.8333, 0.5, 0.4492], ["Ga", 0.0, 0.8333, 0.4492], ["Ga", 1.0, 0.3333, 0.4492], ["N", 0.0, 0.5, 0.4351], ["N", 0.1667, 0.8333, 0.4351], ["N", 0.0, 0.0, 0.4351], ["N", 0.1667, 0.3333, 0.4351], ["N", 0.3333, 0.6667, 0.4351], ["N", 0.3333, 0.1667, 0.4351], ["N", 0.5, 0.5, 0.4351], ["N", 0.6667, 0.8333, 0.4351], ["N", 0.5, 0.0, 0.4351], ["N", 0.6667, 0.3333, 0.4351], ["N", 0.8333, 0.6667, 0.4351], ["N", 0.8333, 0.1667, 0.4351], ["Ga", 0.0, 0.5, 0.3917], ["Ga", 0.1667, 0.8333, 0.3917], ["Ga", 0.0, 0.0, 0.3917], ["Ga", 0.1667, 0.3333, 0.3917], ["Ga", 0.3333, 0.6667, 0.3917], ["Ga", 0.3333, 0.1667, 0.3917], ["Ga", 0.5, 0.5, 0.3917], ["Ga", 0.6667, 0.8333, 0.3917], ["Ga", 0.5, 0.0, 0.3917], ["Ga", 0.6667, 0.3333, 0.3917], ["Ga", 0.8333, 0.6667, 0.3917], ["Ga", 0.8333, 0.1667, 0.3917], ["N", 0.1667, 0.6667, 0.3775], ["N", 0.3333, 1.0, 0.3775], ["N", 0.1667, 0.1667, 0.3775], ["N", 0.3333, 0.5, 0.3775], ["N", 0.5, 0.8333, 0.3775], ["N", 0.5, 0.3333, 0.3775], ["N", 0.6667, 0.6667, 0.3775], ["N", 0.8333, 1.0, 0.3775], ["N", 0.6667, 0.1667, 0.3775], ["N", 0.8333, 0.5, 0.3775], ["N", 0.0, 0.8333, 0.3775], ["N", 1.0, 0.3333, 0.3775], ["H", 0.3333, 1.0, 0.3549], ["H", 0.1667, 0.1667, 0.3549], ["H", 0.3333, 0.5, 0.3549], ["H", 0.5, 0.8333, 0.3549], ["H", 0.6667, 0.6667, 0.3549], ["H", 0.6667, 0.1667, 0.3549], ["H", 0.8333, 0.5, 0.3549], ["H", 0.0, 0.8333, 0.3549], ["H", 1.0, 0.3333, 0.3549], ["Ga", 0.0016, 0.4976, 0.0003], ["Ga", 0.1687, 0.8358, 0.9983], ["Ga", 0.9923, 0.9876, 0.0001], ["Ga", 0.1623, 0.3315, 0.0035], ["Ga", 0.3341, 0.6652, 0.008], ["Ga", 0.3297, 0.166, 0.9999], ["Ga", 0.5052, 0.4996, 0.9972], ["Ga", 0.667, 0.8316, 0.0002], ["Ga", 0.496, 0.9927, 0.001], ["Ga", 0.6587, 0.3216, 0.9989], ["Ga", 0.836, 0.6594, 0.9989], ["Ga", 0.8345, 0.1738, 0.9963], ["N", 0.1674, 0.6683, 0.014], ["N", 0.3325, 0.0001, 0.014], ["N", 0.1592, 0.1597, 0.0144], ["N", 0.3365, 0.498, 0.0141], ["N", 0.5017, 0.829, 0.0165], ["N", 0.4981, 0.3314, 0.0141], ["N", 0.6717, 0.6664, 0.0131], ["N", 0.8326, 0.0036, 0.0124], ["N", 0.6643, 0.1585, 0.0137], ["N", 0.8289, 0.4905, 0.0133], ["N", 0.9996, 0.827, 0.0146], ["N", 0.9958, 0.3323, 0.0159], ["Ga", 0.1649, 0.6672, 0.0582], ["Ga", 0.3331, 0.0002, 0.0572], ["Ga", 0.1657, 0.1646, 0.0576], ["Ga", 0.3348, 0.4984, 0.0583], ["Ga", 0.5021, 0.8346, 0.0591], ["Ga", 0.5002, 0.3331, 0.057], ["Ga", 0.6676, 0.6664, 0.0567], ["Ga", 0.8338, 0.0019, 0.0565], ["Ga", 0.6675, 0.1662, 0.0569], ["Ga", 0.832, 0.4985, 0.0569], ["Ga", 0.9997, 0.8324, 0.0575], ["Ga", 0.998, 0.3325, 0.0581], ["N", 0.0, 0.5, 0.0718], ["N", 0.1667, 0.8333, 0.0718], ["N", 0.0, 0.0, 0.0718], ["N", 0.1667, 0.3333, 0.0718], ["N", 0.3333, 0.6667, 0.0718], ["N", 0.3333, 0.1667, 0.0718], ["N", 0.5, 0.5, 0.0718], ["N", 0.6667, 0.8333, 0.0718], ["N", 0.5, 0.0, 0.0718], ["N", 0.6667, 0.3333, 0.0718], ["N", 0.8333, 0.6667, 0.0718], ["N", 0.8333, 0.1667, 0.0718], ["Ga", 0.0, 0.5, 0.1151], ["Ga", 0.1667, 0.8333, 0.1151], ["Ga", 0.0, 0.0, 0.1151], ["Ga", 0.1667, 0.3333, 0.1151], ["Ga", 0.3333, 0.6667, 0.1151], ["Ga", 0.3333, 0.1667, 0.1151], ["Ga", 0.5, 0.5, 0.1151], ["Ga", 0.6667, 0.8333, 0.1151], ["Ga", 0.5, 0.0, 0.1151], ["Ga", 0.6667, 0.3333, 0.1151], ["Ga", 0.8333, 0.6667, 0.1151], ["Ga", 0.8333, 0.1667, 0.1151], ["N", 0.1667, 0.6667, 0.1293], ["N", 0.3333, 1.0, 0.1293], ["N", 0.1667, 0.1667, 0.1293], ["N", 0.3333, 0.5, 0.1293], ["N", 0.5, 0.8333, 0.1293], ["N", 0.5, 0.3333, 0.1293], ["N", 0.6667, 0.6667, 0.1293], ["N", 0.8333, 1.0, 0.1293], ["N", 0.6667, 0.1667, 0.1293], ["N", 0.8333, 0.5, 0.1293], ["N", 0.0, 0.8333, 0.1293], ["N", 1.0, 0.3333, 0.1293], ["Ga", 0.1667, 0.6667, 0.1727], ["Ga", 0.3333, 1.0, 0.1727], ["Ga", 0.1667, 0.1667, 0.1727], ["Ga", 0.3333, 0.5, 0.1727], ["Ga", 0.5, 0.8333, 0.1727], ["Ga", 0.5, 0.3333, 0.1727], ["Ga", 0.6667, 0.6667, 0.1727], ["Ga", 0.8333, 1.0, 0.1727], ["Ga", 0.6667, 0.1667, 0.1727], ["Ga", 0.8333, 0.5, 0.1727], ["Ga", 0.0, 0.8333, 0.1727], ["Ga", 1.0, 0.3333, 0.1727], ["N", 0.0, 0.5, 0.1869], ["N", 0.1667, 0.8333, 0.1869], ["N", 0.0, 0.0, 0.1869], ["N", 0.1667, 0.3333, 0.1869], ["N", 0.3333, 0.6667, 0.1869], ["N", 0.3333, 0.1667, 0.1869], ["N", 0.5, 0.5, 0.1869], ["N", 0.6667, 0.8333, 0.1869], ["N", 0.5, 0.0, 0.1869], ["N", 0.6667, 0.3333, 0.1869], ["N", 0.8333, 0.6667, 0.1869], ["N", 0.8333, 0.1667, 0.1869], ["Ga", 0.0, 0.5, 0.2303], ["Ga", 0.1667, 0.8333, 0.2303], ["Ga", 0.0, 0.0, 0.2303], ["Ga", 0.1667, 0.3333, 0.2303], ["Ga", 0.3333, 0.6667, 0.2303], ["Ga", 0.3333, 0.1667, 0.2303], ["Ga", 0.5, 0.5, 0.2303], ["Ga", 0.6667, 0.8333, 0.2303], ["Ga", 0.5, 0.0, 0.2303], ["Ga", 0.6667, 0.3333, 0.2303], ["Ga", 0.8333, 0.6667, 0.2303], ["Ga", 0.8333, 0.1667, 0.2303], ["N", 0.1667, 0.6667, 0.2445], ["N", 0.3333, 1.0, 0.2445], ["N", 0.1667, 0.1667, 0.2445], ["N", 0.3333, 0.5, 0.2445], ["N", 0.5, 0.8333, 0.2445], ["N", 0.5, 0.3333, 0.2445], ["N", 0.6667, 0.6667, 0.2445], ["N", 0.8333, 1.0, 0.2445], ["N", 0.6667, 0.1667, 0.2445], ["N", 0.8333, 0.5, 0.2445], ["N", 0.0, 0.8333, 0.2445], ["N", 1.0, 0.3333, 0.2445], ["H", 0.3333, 1.0, 0.2671], ["H", 0.1667, 0.1667, 0.2671], ["H", 0.3333, 0.5, 0.2671], ["H", 0.5, 0.8333, 0.2671], ["H", 0.6667, 0.6667, 0.2671], ["H", 0.6667, 0.1667, 0.2671], ["H", 0.8333, 0.5, 0.2671], ["H", 0.0, 0.8333, 0.2671], ["H", 1.0, 0.3333, 0.2671], ["O", 0.5153, 0.871, 0.9131], ["O", 0.0259, 0.502, 0.6621], ["Be", 0.0364, 0.4293, 0.7632], ["O", 0.9949, 0.0785, 0.7846], ["Be", 0.2821, 0.5777, 0.8484], ["Be", 0.7388, 0.2681, 0.9373], ["Tb", 0.4364, 0.4028, 0.8465], ["O", 0.8524, 0.2285, 0.9557], ["O", 0.8054, 0.686, 0.7521], ["O", 0.0316, 0.0268, 0.6588], ["Be", 0.191, 0.3185, 0.6938], ["Be", 0.2068, 0.3673, 0.8944], ["O", 0.3467, 0.9562, 0.8451], ["Be", 0.021, 0.7795, 0.8333], ["Tb", 0.7684, 0.6939, 0.8028], ["O", 0.6718, 0.156, 0.9074], ["Be", 0.4558, 0.8968, 0.6781], ["Tb", 0.3298, 0.9098, 0.9238], ["O", 0.561, 0.3728, 0.8823], ["Be", 0.9072, 0.5346, 0.9458], ["O", 0.0095, 0.8375, 0.8002], ["Tb", 0.9531, 0.1754, 0.7444], ["Be", 0.9239, 0.7186, 0.6856], ["O", 0.9484, 0.1936, 0.8432], ["Tb", 0.5473, 0.1705, 0.8634], ["Tb", 0.6095, 0.7939, 0.8599], ["O", 0.0277, 0.5678, 0.7723], ["O", 0.7845, 0.0853, 0.7099], ["O", 0.6809, 0.6774, 0.888], ["Be", 0.3021, 0.1716, 0.887], ["Be", 0.7697, 0.794, 0.6846], ["O", 0.9754, 0.9484, 0.9585], ["Tb", 0.3949, 0.6267, 0.7885], ["O", 0.2997, 0.1609, 0.6611], ["O", 0.8825, 0.659, 0.9588], ["Tb", 0.1177, 0.2949, 0.8108], ["O", 0.6361, 0.4683, 0.7151], ["Tb", 0.8791, 0.234, 0.8835], ["Be", 0.0119, 0.8118, 0.9465], ["O", 0.1311, 0.3299, 0.9641], ["Tb", 0.3318, 0.3397, 0.7479], ["O", 0.6978, 0.3356, 0.6612], ["Be", 0.6035, 0.3369, 0.7941], ["O", 0.9452, 0.6091, 0.7041], ["Be", 0.0494, 0.632, 0.6788], ["O", 0.456, 0.9195, 0.9635], ["O", 0.9166, 0.8402, 0.7043], ["O", 0.1182, 0.1854, 0.7151], ["O", 0.4972, 0.2674, 0.7684], ["O", 0.7942, 0.67, 0.6645], ["O", 0.3727, 0.7402, 0.8532], ["O", 0.3332, 0.3336, 0.8004], ["O", 0.1631, 0.3878, 0.7634], ["O", 0.6404, 0.6873, 0.7039], ["O", 0.8009, 0.3566, 0.8573], ["Tb", 0.4308, 0.6591, 0.7093], ["Be", 0.646, 0.6077, 0.7339], ["Be", 0.2386, 0.0078, 0.8485], ["O", 0.0669, 0.3267, 0.9114], ["Tb", 0.8183, 0.4815, 0.7436], ["O", 0.9297, 0.302, 0.7897], ["Be", 0.3791, 0.2147, 0.797], ["O", 0.6267, 0.2732, 0.9593], ["Be", 0.5081, 0.9663, 0.7769], ["O", 0.3948, 0.9827, 0.7563], ["O", 0.8184, 0.4324, 0.9212], ["O", 0.648, 0.8333, 0.9597], ["O", 0.8676, 0.6404, 0.8397], ["O", 0.5027, 0.9097, 0.7114], ["Be", 0.6532, 0.0069, 0.9068], ["O", 0.7483, 0.4621, 0.7913], ["O", 0.5348, 0.6093, 0.8246], ["Be", 0.0173, 0.3579, 0.9477], ["O", 0.6189, 0.1976, 0.7226], ["O", 0.521, 0.4626, 0.6634], ["O", 0.5161, 0.2662, 0.8216], ["O", 0.2722, 0.2736, 0.9045], ["Be", 0.1625, 0.1714, 0.6536], ["Tb", 0.7821, 0.8182, 0.9241], ["Tb", 0.1418, 0.0013, 0.6963], ["O", 0.0862, 0.9017, 0.8569], ["Tb", 0.4911, 0.3253, 0.9324], ["O", 0.3071, 0.1777, 0.9599], ["O", 0.3268, 0.7169, 0.7477], ["O", 0.8426, 0.1627, 0.6578], ["Tb", 0.9331, 0.4834, 0.8186], ["O", 0.4832, 0.0282, 0.6622], ["O", 0.186, 0.7782, 0.8892], ["Be", 0.6405, 0.5573, 0.6849], ["O", 0.5239, 0.4993, 0.9576], ["O", 0.6075, 0.0069, 0.8444], ["Tb", 0.1218, 0.1632, 0.9401], ["Tb", 0.7848, 0.0663, 0.8106], ["Tb", 0.853, 0.318, 0.6871], ["O", 0.2408, 0.0704, 0.785], ["Be", 0.7857, 0.0344, 0.6775], ["O", 0.1115, 0.8879, 0.7423], ["Be", 0.2438, 0.7843, 0.8565], ["Be", 0.0732, 0.9939, 0.7901], ["Tb", 0.1838, 0.7809, 0.7833], ["O", 0.9771, 0.8084, 0.9117], ["O", 0.9417, 0.3665, 0.7326], ["O", 0.1608, 0.8457, 0.9576], ["Tb", 0.7796, 0.5356, 0.8827], ["O", 0.4312, 0.8495, 0.7999], ["O", 0.3809, 0.7387, 0.6664], ["O", 0.29, 0.1646, 0.8537], ["O", 0.3142, 0.4402, 0.7079], ["Be", 0.0776, 0.8278, 0.8864], ["O", 0.1587, 0.3064, 0.6606], ["O", 0.6569, 0.0338, 0.7649], ["Tb", 0.5087, 0.2625, 0.6859], ["O", 0.2798, 0.459, 0.8674], ["O", 0.7253, 0.8846, 0.6643], ["O", 0.1236, 0.7106, 0.8298], ["Be", 0.2602, 0.0234, 0.7526], ["O", 0.2095, 0.5235, 0.818], ["O", 0.0158, 0.4996, 0.9594], ["O", 0.3419, 0.1389, 0.7253], ["O", 0.7518, 0.8659, 0.8221], ["O", 0.5078, 0.5769, 0.7537], ["O", 0.0966, 0.7859, 0.6662], ["Be", 0.3956, 0.8651, 0.7361], ["Be", 0.4875, 0.1622, 0.7434], ["Be", 0.5397, 0.8649, 0.9469], ["O", 0.7795, 0.9894, 0.8979], ["Be", 0.9434, 0.7987, 0.7362], ["O", 0.3785, 0.1052, 0.9026], ["Be", 0.4457, 0.8963, 0.834], ["Be", 0.6448, 0.0613, 0.7271]]}, "structure_after_r2scan": {"lattice_angstrom": [[9.567, 5.524, 0.0], [-9.567, 5.524, 0.0], [0.0, 0.0, 45.111]], "sites_fractional": [["Ga", 0.0047, 0.5038, 0.6216], ["Ga", 0.1565, 0.8279, 0.6246], ["Ga", 0.9956, 0.9979, 0.6193], ["Ga", 0.168, 0.3472, 0.6207], ["Ga", 0.3439, 0.6824, 0.6258], ["Ga", 0.3351, 0.1655, 0.6195], ["Ga", 0.5022, 0.4973, 0.6243], ["Ga", 0.6746, 0.8422, 0.6236], ["Ga", 0.5002, 0.0082, 0.622], ["Ga", 0.6742, 0.3366, 0.6207], ["Ga", 0.8265, 0.6664, 0.623], ["Ga", 0.8349, 0.1674, 0.6181], ["N", 0.1733, 0.6721, 0.6092], ["N", 0.3245, 0.9938, 0.6081], ["N", 0.1689, 0.1741, 0.6074], ["N", 0.3402, 0.5114, 0.6102], ["N", 0.5082, 0.8429, 0.6089], ["N", 0.5029, 0.3325, 0.6074], ["N", 0.6632, 0.6693, 0.6087], ["N", 0.8345, 0.0008, 0.6055], ["N", 0.6673, 0.1686, 0.6061], ["N", 0.8384, 0.5072, 0.608], ["N", 0.9953, 0.83, 0.6079], ["N", 0.001, 0.3385, 0.6063], ["Ga", 0.1687, 0.6682, 0.5654], ["Ga", 0.3316, 0.9981, 0.5646], ["Ga", 0.1669, 0.1679, 0.5642], ["Ga", 0.3354, 0.5029, 0.5656], ["Ga", 0.5015, 0.8346, 0.5654], ["Ga", 0.5007, 0.3337, 0.5643], ["Ga", 0.6661, 0.6673, 0.5653], ["Ga", 0.8327, 0.999, 0.5633], ["Ga", 0.6658, 0.1665, 0.5637], ["Ga", 0.8344, 0.5015, 0.5646], ["Ga", 0.9996, 0.832, 0.5646], ["Ga", 0.0005, 0.3344, 0.5636], ["N", 0.0, 0.5, 0.5502], ["N", 0.1667, 0.8333, 0.5502], ["N", 0.0, 0.0, 0.5502], ["N", 0.1667, 0.3333, 0.5502], ["N", 0.3333, 0.6667, 0.5502], ["N", 0.3333, 0.1667, 0.5502], ["N", 0.5, 0.5, 0.5502], ["N", 0.6667, 0.8333, 0.5502], ["N", 0.5, 0.0, 0.5502], ["N", 0.6667, 0.3333, 0.5502], ["N", 0.8333, 0.6667, 0.5502], ["N", 0.8333, 0.1667, 0.5502], ["Ga", 0.0, 0.5, 0.5068], ["Ga", 0.1667, 0.8333, 0.5068], ["Ga", 0.0, 0.0, 0.5068], ["Ga", 0.1667, 0.3333, 0.5068], ["Ga", 0.3333, 0.6667, 0.5068], ["Ga", 0.3333, 0.1667, 0.5068], ["Ga", 0.5, 0.5, 0.5068], ["Ga", 0.6667, 0.8333, 0.5068], ["Ga", 0.5, 0.0, 0.5068], ["Ga", 0.6667, 0.3333, 0.5068], ["Ga", 0.8333, 0.6667, 0.5068], ["Ga", 0.8333, 0.1667, 0.5068], ["N", 0.1667, 0.6667, 0.4926], ["N", 0.3333, 1.0, 0.4926], ["N", 0.1667, 0.1667, 0.4926], ["N", 0.3333, 0.5, 0.4926], ["N", 0.5, 0.8333, 0.4926], ["N", 0.5, 0.3333, 0.4926], ["N", 0.6667, 0.6667, 0.4926], ["N", 0.8333, 1.0, 0.4926], ["N", 0.6667, 0.1667, 0.4926], ["N", 0.8333, 0.5, 0.4926], ["N", 0.0, 0.8333, 0.4926], ["N", 1.0, 0.3333, 0.4926], ["Ga", 0.1667, 0.6667, 0.4492], ["Ga", 0.3333, 1.0, 0.4492], ["Ga", 0.1667, 0.1667, 0.4492], ["Ga", 0.3333, 0.5, 0.4492], ["Ga", 0.5, 0.8333, 0.4492], ["Ga", 0.5, 0.3333, 0.4492], ["Ga", 0.6667, 0.6667, 0.4492], ["Ga", 0.8333, 1.0, 0.4492], ["Ga", 0.6667, 0.1667, 0.4492], ["Ga", 0.8333, 0.5, 0.4492], ["Ga", 0.0, 0.8333, 0.4492], ["Ga", 1.0, 0.3333, 0.4492], ["N", 0.0, 0.5, 0.4351], ["N", 0.1667, 0.8333, 0.4351], ["N", 0.0, 0.0, 0.4351], ["N", 0.1667, 0.3333, 0.4351], ["N", 0.3333, 0.6667, 0.4351], ["N", 0.3333, 0.1667, 0.4351], ["N", 0.5, 0.5, 0.4351], ["N", 0.6667, 0.8333, 0.4351], ["N", 0.5, 0.0, 0.4351], ["N", 0.6667, 0.3333, 0.4351], ["N", 0.8333, 0.6667, 0.4351], ["N", 0.8333, 0.1667, 0.4351], ["Ga", 0.0, 0.5, 0.3917], ["Ga", 0.1667, 0.8333, 0.3917], ["Ga", 0.0, 0.0, 0.3917], ["Ga", 0.1667, 0.3333, 0.3917], ["Ga", 0.3333, 0.6667, 0.3917], ["Ga", 0.3333, 0.1667, 0.3917], ["Ga", 0.5, 0.5, 0.3917], ["Ga", 0.6667, 0.8333, 0.3917], ["Ga", 0.5, 0.0, 0.3917], ["Ga", 0.6667, 0.3333, 0.3917], ["Ga", 0.8333, 0.6667, 0.3917], ["Ga", 0.8333, 0.1667, 0.3917], ["N", 0.1667, 0.6667, 0.3775], ["N", 0.3333, 1.0, 0.3775], ["N", 0.1667, 0.1667, 0.3775], ["N", 0.3333, 0.5, 0.3775], ["N", 0.5, 0.8333, 0.3775], ["N", 0.5, 0.3333, 0.3775], ["N", 0.6667, 0.6667, 0.3775], ["N", 0.8333, 1.0, 0.3775], ["N", 0.6667, 0.1667, 0.3775], ["N", 0.8333, 0.5, 0.3775], ["N", 0.0, 0.8333, 0.3775], ["N", 1.0, 0.3333, 0.3775], ["H", 0.3333, 1.0, 0.3549], ["H", 0.1667, 0.1667, 0.3549], ["H", 0.3333, 0.5, 0.3549], ["H", 0.5, 0.8333, 0.3549], ["H", 0.6667, 0.6667, 0.3549], ["H", 0.6667, 0.1667, 0.3549], ["H", 0.8333, 0.5, 0.3549], ["H", 0.0, 0.8333, 0.3549], ["H", 1.0, 0.3333, 0.3549], ["Ga", 0.002, 0.4978, 0.0002], ["Ga", 0.168, 0.8359, 0.998], ["Ga", 0.9917, 0.9869, 0.9997], ["Ga", 0.1619, 0.3309, 0.0034], ["Ga", 0.3345, 0.6664, 0.0074], ["Ga", 0.3296, 0.1663, 0.9997], ["Ga", 0.505, 0.5001, 0.9973], ["Ga", 0.6667, 0.8317, 0.0002], ["Ga", 0.4953, 0.9917, 0.0009], ["Ga", 0.6585, 0.3212, 0.9991], ["Ga", 0.8359, 0.6588, 0.999], ["Ga", 0.8344, 0.1738, 0.9962], ["N", 0.1674, 0.6688, 0.0139], ["N", 0.3321, 0.0001, 0.0138], ["N", 0.1589, 0.1591, 0.0142], ["N", 0.3359, 0.4984, 0.014], ["N", 0.5022, 0.8293, 0.0166], ["N", 0.4979, 0.3314, 0.0141], ["N", 0.6719, 0.6666, 0.0131], ["N", 0.8329, 0.0036, 0.0123], ["N", 0.6641, 0.1579, 0.0137], ["N", 0.8292, 0.4901, 0.0134], ["N", 0.9993, 0.827, 0.0145], ["N", 0.9956, 0.3323, 0.0159], ["Ga", 0.1649, 0.6674, 0.0579], ["Ga", 0.3329, 0.0003, 0.057], ["Ga", 0.1655, 0.1644, 0.0574], ["Ga", 0.3347, 0.4986, 0.0581], ["Ga", 0.5021, 0.8346, 0.0591], ["Ga", 0.5, 0.3331, 0.0569], ["Ga", 0.6678, 0.6665, 0.0567], ["Ga", 0.8339, 0.002, 0.0564], ["Ga", 0.6674, 0.1659, 0.0569], ["Ga", 0.832, 0.4984, 0.0569], ["Ga", 0.9997, 0.8325, 0.0573], ["Ga", 0.9979, 0.3325, 0.058], ["N", 0.0, 0.5, 0.0718], ["N", 0.1667, 0.8333, 0.0718], ["N", 0.0, 0.0, 0.0718], ["N", 0.1667, 0.3333, 0.0718], ["N", 0.3333, 0.6667, 0.0718], ["N", 0.3333, 0.1667, 0.0718], ["N", 0.5, 0.5, 0.0718], ["N", 0.6667, 0.8333, 0.0718], ["N", 0.5, 0.0, 0.0718], ["N", 0.6667, 0.3333, 0.0718], ["N", 0.8333, 0.6667, 0.0718], ["N", 0.8333, 0.1667, 0.0718], ["Ga", 0.0, 0.5, 0.1151], ["Ga", 0.1667, 0.8333, 0.1151], ["Ga", 0.0, 0.0, 0.1151], ["Ga", 0.1667, 0.3333, 0.1151], ["Ga", 0.3333, 0.6667, 0.1151], ["Ga", 0.3333, 0.1667, 0.1151], ["Ga", 0.5, 0.5, 0.1151], ["Ga", 0.6667, 0.8333, 0.1151], ["Ga", 0.5, 0.0, 0.1151], ["Ga", 0.6667, 0.3333, 0.1151], ["Ga", 0.8333, 0.6667, 0.1151], ["Ga", 0.8333, 0.1667, 0.1151], ["N", 0.1667, 0.6667, 0.1293], ["N", 0.3333, 1.0, 0.1293], ["N", 0.1667, 0.1667, 0.1293], ["N", 0.3333, 0.5, 0.1293], ["N", 0.5, 0.8333, 0.1293], ["N", 0.5, 0.3333, 0.1293], ["N", 0.6667, 0.6667, 0.1293], ["N", 0.8333, 1.0, 0.1293], ["N", 0.6667, 0.1667, 0.1293], ["N", 0.8333, 0.5, 0.1293], ["N", 0.0, 0.8333, 0.1293], ["N", 1.0, 0.3333, 0.1293], ["Ga", 0.1667, 0.6667, 0.1727], ["Ga", 0.3333, 1.0, 0.1727], ["Ga", 0.1667, 0.1667, 0.1727], ["Ga", 0.3333, 0.5, 0.1727], ["Ga", 0.5, 0.8333, 0.1727], ["Ga", 0.5, 0.3333, 0.1727], ["Ga", 0.6667, 0.6667, 0.1727], ["Ga", 0.8333, 1.0, 0.1727], ["Ga", 0.6667, 0.1667, 0.1727], ["Ga", 0.8333, 0.5, 0.1727], ["Ga", 0.0, 0.8333, 0.1727], ["Ga", 1.0, 0.3333, 0.1727], ["N", 0.0, 0.5, 0.1869], ["N", 0.1667, 0.8333, 0.1869], ["N", 0.0, 0.0, 0.1869], ["N", 0.1667, 0.3333, 0.1869], ["N", 0.3333, 0.6667, 0.1869], ["N", 0.3333, 0.1667, 0.1869], ["N", 0.5, 0.5, 0.1869], ["N", 0.6667, 0.8333, 0.1869], ["N", 0.5, 0.0, 0.1869], ["N", 0.6667, 0.3333, 0.1869], ["N", 0.8333, 0.6667, 0.1869], ["N", 0.8333, 0.1667, 0.1869], ["Ga", 0.0, 0.5, 0.2303], ["Ga", 0.1667, 0.8333, 0.2303], ["Ga", 0.0, 0.0, 0.2303], ["Ga", 0.1667, 0.3333, 0.2303], ["Ga", 0.3333, 0.6667, 0.2303], ["Ga", 0.3333, 0.1667, 0.2303], ["Ga", 0.5, 0.5, 0.2303], ["Ga", 0.6667, 0.8333, 0.2303], ["Ga", 0.5, 0.0, 0.2303], ["Ga", 0.6667, 0.3333, 0.2303], ["Ga", 0.8333, 0.6667, 0.2303], ["Ga", 0.8333, 0.1667, 0.2303], ["N", 0.1667, 0.6667, 0.2445], ["N", 0.3333, 1.0, 0.2445], ["N", 0.1667, 0.1667, 0.2445], ["N", 0.3333, 0.5, 0.2445], ["N", 0.5, 0.8333, 0.2445], ["N", 0.5, 0.3333, 0.2445], ["N", 0.6667, 0.6667, 0.2445], ["N", 0.8333, 1.0, 0.2445], ["N", 0.6667, 0.1667, 0.2445], ["N", 0.8333, 0.5, 0.2445], ["N", 0.0, 0.8333, 0.2445], ["N", 1.0, 0.3333, 0.2445], ["H", 0.3333, 1.0, 0.2671], ["H", 0.1667, 0.1667, 0.2671], ["H", 0.3333, 0.5, 0.2671], ["H", 0.5, 0.8333, 0.2671], ["H", 0.6667, 0.6667, 0.2671], ["H", 0.6667, 0.1667, 0.2671], ["H", 0.8333, 0.5, 0.2671], ["H", 0.0, 0.8333, 0.2671], ["H", 1.0, 0.3333, 0.2671], ["O", 0.5144, 0.8692, 0.913], ["O", 0.0236, 0.4984, 0.6622], ["Be", 0.0427, 0.4325, 0.7631], ["O", 1.0, 0.0818, 0.785], ["Be", 0.2771, 0.5796, 0.8484], ["Be", 0.7367, 0.2661, 0.9377], ["Tb", 0.4383, 0.4082, 0.8468], ["O", 0.8516, 0.2278, 0.9554], ["O", 0.8091, 0.6844, 0.7515], ["O", 0.0329, 0.0284, 0.6588], ["Be", 0.1957, 0.3214, 0.6939], ["Be", 0.2078, 0.3716, 0.8943], ["O", 0.342, 0.9575, 0.8449], ["Be", 0.0175, 0.7814, 0.8333], ["Tb", 0.7662, 0.6946, 0.8021], ["O", 0.6646, 0.1536, 0.9078], ["Be", 0.457, 0.8962, 0.6777], ["Tb", 0.3271, 0.9092, 0.9236], ["O", 0.5618, 0.3743, 0.8824], ["Be", 0.9074, 0.5326, 0.9458], ["O", 0.0105, 0.8401, 0.8], ["Tb", 0.9573, 0.1769, 0.7448], ["Be", 0.9299, 0.7195, 0.685], ["O", 0.9457, 0.201, 0.8435], ["Tb", 0.5457, 0.1712, 0.8633], ["Tb", 0.6044, 0.7935, 0.8588], ["O", 0.0304, 0.5691, 0.7721], ["O", 0.7869, 0.0811, 0.7104], ["O", 0.6739, 0.6761, 0.8876], ["Be", 0.3008, 0.1756, 0.8865], ["Be", 0.7749, 0.7935, 0.6843], ["O", 0.9736, 0.9463, 0.9581], ["Tb", 0.3843, 0.6187, 0.7875], ["O", 0.3005, 0.163, 0.6609], ["O", 0.8812, 0.655, 0.959], ["Tb", 0.1198, 0.2951, 0.8117], ["O", 0.6369, 0.4675, 0.7149], ["Tb", 0.8769, 0.2388, 0.8846], ["Be", 0.0064, 0.808, 0.9463], ["O", 0.1289, 0.3261, 0.9642], ["Tb", 0.3403, 0.3429, 0.7479], ["O", 0.6973, 0.3343, 0.6607], ["Be", 0.6062, 0.3363, 0.7944], ["O", 0.9489, 0.6107, 0.7045], ["Be", 0.0504, 0.6287, 0.6791], ["O", 0.4503, 0.9133, 0.9638], ["O", 0.9214, 0.8405, 0.7039], ["O", 0.1248, 0.1889, 0.7151], ["O", 0.503, 0.2685, 0.7682], ["O", 0.798, 0.6698, 0.6643], ["O", 0.3676, 0.7417, 0.853], ["O", 0.3388, 0.3378, 0.8002], ["O", 0.1775, 0.4019, 0.7642], ["O", 0.6472, 0.6888, 0.7039], ["O", 0.7982, 0.359, 0.8577], ["Tb", 0.4366, 0.6621, 0.7093], ["Be", 0.6514, 0.6091, 0.7338], ["Be", 0.2342, 0.0095, 0.8488], ["O", 0.0688, 0.331, 0.9116], ["Tb", 0.8186, 0.4761, 0.7442], ["O", 0.9358, 0.3023, 0.7884], ["Be", 0.3816, 0.2162, 0.7972], ["O", 0.626, 0.2726, 0.9597], ["Be", 0.5063, 0.9636, 0.7768], ["O", 0.3978, 0.9843, 0.7558], ["O", 0.8185, 0.4287, 0.9214], ["O", 0.646, 0.8334, 0.9598], ["O", 0.8646, 0.6421, 0.8393], ["O", 0.5054, 0.913, 0.7109], ["Be", 0.6499, 0.0066, 0.9065], ["O", 0.7516, 0.4602, 0.7917], ["O", 0.5317, 0.6131, 0.8239], ["Be", 0.0176, 0.3571, 0.9477], ["O", 0.6269, 0.2016, 0.7225], ["O", 0.5245, 0.4667, 0.6631], ["O", 0.5151, 0.2658, 0.8215], ["O", 0.275, 0.2796, 0.9041], ["Be", 0.1629, 0.1724, 0.6543], ["Tb", 0.7776, 0.8219, 0.9232], ["Tb", 0.1461, 0.0027, 0.6965], ["O", 0.0821, 0.9032, 0.8573], ["Tb", 0.4926, 0.3269, 0.9323], ["O", 0.3069, 0.1775, 0.9597], ["O", 0.3311, 0.7194, 0.7469], ["O", 0.8406, 0.159, 0.6578], ["Tb", 0.9387, 0.4844, 0.8193], ["O", 0.4822, 0.0268, 0.6618], ["O", 0.1804, 0.7764, 0.889], ["Be", 0.644, 0.5593, 0.6849], ["O", 0.5223, 0.5002, 0.9578], ["O", 0.6031, 0.0068, 0.8438], ["Tb", 0.1215, 0.162, 0.9393], ["Tb", 0.7839, 0.07, 0.8106], ["Tb", 0.8492, 0.3136, 0.6875], ["O", 0.2442, 0.0731, 0.7845], ["Be", 0.7885, 0.0316, 0.6778], ["O", 0.1157, 0.8883, 0.7422], ["Be", 0.2394, 0.7856, 0.8564], ["Be", 0.0764, 0.9961, 0.7898], ["Tb", 0.1837, 0.7831, 0.7835], ["O", 0.9679, 0.7989, 0.9114], ["O", 0.9505, 0.3693, 0.7322], ["O", 0.1572, 0.8448, 0.9573], ["Tb", 0.7811, 0.5401, 0.883], ["O", 0.4255, 0.8479, 0.7997], ["O", 0.3825, 0.7383, 0.6661], ["O", 0.2847, 0.1669, 0.8533], ["O", 0.32, 0.4426, 0.7073], ["Be", 0.0729, 0.8267, 0.8865], ["O", 0.1607, 0.3075, 0.6606], ["O", 0.6556, 0.0334, 0.7647], ["Tb", 0.5097, 0.2663, 0.6859], ["O", 0.2775, 0.461, 0.8669], ["O", 0.728, 0.8825, 0.6641], ["O", 0.12, 0.7128, 0.8301], ["Be", 0.2655, 0.0249, 0.7524], ["O", 0.1991, 0.5236, 0.8187], ["O", 0.0172, 0.4988, 0.9594], ["O", 0.3474, 0.1398, 0.7252], ["O", 0.7523, 0.8689, 0.8217], ["O", 0.5137, 0.5789, 0.7537], ["O", 0.0967, 0.7828, 0.666], ["Be", 0.3967, 0.8669, 0.7353], ["Be", 0.4932, 0.1635, 0.7432], ["Be", 0.5361, 0.8624, 0.9469], ["O", 0.7779, 0.9929, 0.8972], ["Be", 0.9469, 0.7952, 0.7355], ["O", 0.3722, 0.1046, 0.9021], ["Be", 0.4405, 0.8965, 0.8336], ["Be", 0.6476, 0.0602, 0.7273]]}, "definitions": "The barrier for holes is the channel's valence edge less the insulator's, and that for electrons is the insulator's conduction edge less the channel's. By our own rule, the glass's valence edge passes over one filled level for every 20 anions, which in oxides usually puts it 0.2 to 0.7 eV under the highest, and with nitrogen can put it further. Its conduction edge passes over up to as many empty levels that are spread over fewer than ten atoms.", "run_times": ["r²SCAN and HSE06 on the channel's crystal in our DFT code (4 atoms): 11 s on 16 vCPUs (Intel Xeon).", "melt, quench and vibrations of the glass with PET-MAD, 6 runs (121 atoms): 1,075 to 2,117 s each on 4 vCPUs (Intel Xeon).", "r²SCAN relaxation of the glass in our DFT code, 6 runs (121 atoms): 95 to 369 s each on 16 vCPUs (AMD EPYC, Intel Xeon).", "levels of the glass in our DFT code, once with HSE06 and twice with dielectric-dependent PBE0, 6 runs (121 atoms): 212 to 403 s each on 16 vCPUs (AMD EPYC, Intel Xeon).", "melt and quench of the insulator on the channel with PET-MAD, 10 runs (298 atoms): 808 to 1,877 s each on 16 vCPUs (AMD EPYC, Intel Xeon).", "r²SCAN relaxation of the stack in our DFT code, 10 runs (388 atoms): 282 to 616 s each on 16 vCPUs (AMD EPYC, Intel Xeon)."]}